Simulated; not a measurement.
{"formula": "Ag2NiGaF7", "space_group": "Imma", "property": "shifts of the vibrations at Γ with pressure", "method": {"name": "harmonic modes at Γ, from force constants by displacements in r²SCAN+U, in cells with 2% less and more volume, with the shape and atoms relaxed, in the same magnetic order", "program": "The DFT code, with our own scripts for the modes and their slopes", "known_error": "We haven't tested a magnet's slopes against measurement, but in 14 insulators without moments, half of 62 measured slopes, all under 10 cm⁻¹ per GPa, were met within 0.4."}, "notes": ["A Grüneisen parameter is −d ln ν/d ln V, and a slope is that times the frequency over the bulk modulus, both at zero pressure and 0 K.", "A line whose frequency is imaginary or zero is given no shift.", "Under 50 cm⁻¹ neither a Grüneisen parameter nor a slope counts as a value, since a small error in the forces can change them much.", "In our tests, two codes' Grüneisen parameters differed by up to 0.15 for lines above 170 cm⁻¹, and mostly by up to 0.4 for those from 90 to 150, and none under 90 was compared. For a line near 90 cm⁻¹ that pressure softens fast, they were −5.9 and −4.4.", "Polar modes are taken at their transverse frequencies.", "A negative frequency is an imaginary one.", "Wavevectors q are in the reciprocal axes of the conventional cell.", "The remaining notes are on the crystal's structure and ground state.", "In our tests on five chlorides and bromides, the gap in r²SCAN with a U was up to 1.5 eV too narrow. We have tested no fluoride, whose gap may be several eV too narrow.", "r²SCAN+U can choose the wrong magnetic order, or give one to a crystal that really has none."], "caution": "Some of these results are doubtful; see the notes after them.", "structure": {"cell": {"a": 7.264, "b": 10.22, "c": 7.688}, "sites": [["Ag", "4a", 0, 0, 0], ["Ag", "4c", 0.25, 0.25, 0.25], ["Ni", "4d", 0.25, 0.25, 0.75], ["Ga", "4b", 0, 0, 0.5], ["F", "4e", 0, 0.25, 0.8532], ["F", "8h", 0, 0.0906, 0.2832], ["F", "16j", 0.1892, 0.114, 0.5715]], "relaxed_in": "r²SCAN+U (U = 2.4 eV on Ni)", "starting_structure": "a calculated one from the Materials Cloud three-dimensional crystals database, as copied in the data set Massive Atomic Diversity"}, "values": {"highest_mode_slope_cm-1_per_GPa": 8.0, "highest_mode_gruneisen_parameter": 1.18, "least_gruneisen_parameter_of_modes_from_50_cm-1": -1.5, "modes": [{"frequency_cm-1": -13, "symmetry": "B3u", "allowed_in": "infrared", "gruneisen_parameter": null, "slope_cm-1_per_GPa": null, "kinetic_energy_and_motion": "Ag 98%"}, {"frequency_cm-1": -11, "symmetry": "B1u", "allowed_in": "infrared", "gruneisen_parameter": null, "slope_cm-1_per_GPa": null, "kinetic_energy_and_motion": "Ag 87%"}, {"frequency_cm-1": 16, "symmetry": "B1g", "allowed_in": "Raman", "gruneisen_parameter": null, "slope_cm-1_per_GPa": null, "kinetic_energy_and_motion": "F 100%"}, {"frequency_cm-1": 36, "symmetry": "B2u", "allowed_in": "infrared", "gruneisen_parameter": null, "slope_cm-1_per_GPa": null, "kinetic_energy_and_motion": "Ag 87%"}, {"frequency_cm-1": 46, "symmetry": "B1u", "allowed_in": "infrared", "gruneisen_parameter": null, "slope_cm-1_per_GPa": null, "kinetic_energy_and_motion": "Ag 90%"}, {"frequency_cm-1": 53, "symmetry": "Au", "allowed_in": "neither Raman nor infrared", "gruneisen_parameter": -1.5, "slope_cm-1_per_GPa": -0.9, "kinetic_energy_and_motion": "Ag 76%"}, {"frequency_cm-1": 64, "symmetry": "B2u", "allowed_in": "infrared", "gruneisen_parameter": -0.8, "slope_cm-1_per_GPa": -0.6, "kinetic_energy_and_motion": "Ag 58%, Ga 21%, F 20%"}, {"frequency_cm-1": 65, "symmetry": "Au", "allowed_in": "neither Raman nor infrared", "gruneisen_parameter": 2.1, "slope_cm-1_per_GPa": 1.6, "kinetic_energy_and_motion": "Ag 95%"}, {"frequency_cm-1": 66, "symmetry": "B3u", "allowed_in": "infrared", "gruneisen_parameter": 0.9, "slope_cm-1_per_GPa": 0.7, "kinetic_energy_and_motion": "Ag 90%"}, {"frequency_cm-1": 66, "symmetry": "B1u", "allowed_in": "infrared", "gruneisen_parameter": -1.1, "slope_cm-1_per_GPa": -0.9, "kinetic_energy_and_motion": "Ag 75%"}, {"frequency_cm-1": 79, "symmetry": "B2u", "allowed_in": "infrared", "gruneisen_parameter": 2.6, "slope_cm-1_per_GPa": 2.4, "kinetic_energy_and_motion": "Ag 53%, F 22%, Ni 17%"}, {"frequency_cm-1": 89, "symmetry": "B3g", "allowed_in": "Raman", "gruneisen_parameter": 1.4, "slope_cm-1_per_GPa": 1.4, "kinetic_energy_and_motion": "F 100%"}, {"frequency_cm-1": 105, "symmetry": "B3u", "allowed_in": "infrared", "gruneisen_parameter": 2.5, "slope_cm-1_per_GPa": 3.0, "kinetic_energy_and_motion": "Ag 51%, Ni 28%, F 16%"}, {"frequency_cm-1": 105, "symmetry": "B1u", "allowed_in": "infrared", "gruneisen_parameter": 1.6, "slope_cm-1_per_GPa": 2.0, "kinetic_energy_and_motion": "Ag 46%, F 23%, Ni 21%"}, {"frequency_cm-1": 134, "symmetry": "B3g", "allowed_in": "Raman", "gruneisen_parameter": 1.4, "slope_cm-1_per_GPa": 2.1, "kinetic_energy_and_motion": "F 100%"}, {"frequency_cm-1": 134, "symmetry": "B3u", "allowed_in": "infrared", "gruneisen_parameter": 0.3, "slope_cm-1_per_GPa": 0.5, "kinetic_energy_and_motion": "F 56%, Ni 34%"}, {"frequency_cm-1": 136, "symmetry": "B2u", "allowed_in": "infrared", "gruneisen_parameter": 2.2, "slope_cm-1_per_GPa": 3.5, "kinetic_energy_and_motion": "F 52%, Ag 35%"}, {"frequency_cm-1": 139, "symmetry": "Au", "allowed_in": "neither Raman nor infrared", "gruneisen_parameter": 1.8, "slope_cm-1_per_GPa": 2.9, "kinetic_energy_and_motion": "Ga 35%, F 28%, Ag 21%"}, {"frequency_cm-1": 140, "symmetry": "B2g", "allowed_in": "Raman", "gruneisen_parameter": 0.4, "slope_cm-1_per_GPa": 0.7, "kinetic_energy_and_motion": "F 100%"}, {"frequency_cm-1": 143, "symmetry": "Ag", "allowed_in": "Raman", "gruneisen_parameter": 1.2, "slope_cm-1_per_GPa": 2.0, "kinetic_energy_and_motion": "F 100%"}, {"frequency_cm-1": 144, "symmetry": "B1u", "allowed_in": "infrared", "gruneisen_parameter": 1.9, "slope_cm-1_per_GPa": 3.1, "kinetic_energy_and_motion": "F 46%, Ag 34%, Ga 18%"}, {"frequency_cm-1": 161, "symmetry": "B1g", "allowed_in": "Raman", "gruneisen_parameter": 1.5, "slope_cm-1_per_GPa": 2.8, "kinetic_energy_and_motion": "F 100%"}, {"frequency_cm-1": 166, "symmetry": "B1u", "allowed_in": "infrared", "gruneisen_parameter": 0.5, "slope_cm-1_per_GPa": 1.0, "kinetic_energy_and_motion": "F 45%, Ni 26%, Ga 23%"}, {"frequency_cm-1": 179, "symmetry": "B3u", "allowed_in": "infrared", "gruneisen_parameter": 0.58, "slope_cm-1_per_GPa": 1.2, "kinetic_energy_and_motion": "F 45%, Ni 33%, Ga 18%"}, {"frequency_cm-1": 181, "symmetry": "Au", "allowed_in": "neither Raman nor infrared", "gruneisen_parameter": 1.26, "slope_cm-1_per_GPa": 2.7, "kinetic_energy_and_motion": "F 73%, Ni 25%"}, {"frequency_cm-1": 187, "symmetry": "B2g", "allowed_in": "Raman", "gruneisen_parameter": 1.61, "slope_cm-1_per_GPa": 3.5, "kinetic_energy_and_motion": "F 100%"}, {"frequency_cm-1": 188, "symmetry": "B2u", "allowed_in": "infrared", "gruneisen_parameter": 0.88, "slope_cm-1_per_GPa": 1.9, "kinetic_energy_and_motion": "F 73%, Ga 22%"}, {"frequency_cm-1": 189, "symmetry": "Au", "allowed_in": "neither Raman nor infrared", "gruneisen_parameter": -0.06, "slope_cm-1_per_GPa": -0.1, "kinetic_energy_and_motion": "F 75%, Ni 22%"}, {"frequency_cm-1": 207, "symmetry": "B2u", "allowed_in": "infrared", "gruneisen_parameter": 1.42, "slope_cm-1_per_GPa": 3.4, "kinetic_energy_and_motion": "F 78%"}, {"frequency_cm-1": 214, "symmetry": "Ag", "allowed_in": "Raman", "gruneisen_parameter": 0.86, "slope_cm-1_per_GPa": 2.1, "kinetic_energy_and_motion": "F 100%"}, {"frequency_cm-1": 216, "symmetry": "B3u", "allowed_in": "infrared", "gruneisen_parameter": 0.74, "slope_cm-1_per_GPa": 1.9, "kinetic_energy_and_motion": "F 58%, Ni 37%"}, {"frequency_cm-1": 234, "symmetry": "B1u", "allowed_in": "infrared", "gruneisen_parameter": 0.9, "slope_cm-1_per_GPa": 2.4, "kinetic_energy_and_motion": "F 80%"}, {"frequency_cm-1": 235, "symmetry": "Au", "allowed_in": "neither Raman nor infrared", "gruneisen_parameter": 1.19, "slope_cm-1_per_GPa": 3.2, "kinetic_energy_and_motion": "F 86%"}, {"frequency_cm-1": 237, "symmetry": "B3u", "allowed_in": "infrared", "gruneisen_parameter": 1.13, "slope_cm-1_per_GPa": 3.1, "kinetic_energy_and_motion": "F 88%"}, {"frequency_cm-1": 237, "symmetry": "B3g", "allowed_in": "Raman", "gruneisen_parameter": 0.82, "slope_cm-1_per_GPa": 2.2, "kinetic_energy_and_motion": "F 100%"}, {"frequency_cm-1": 241, "symmetry": "B1g", "allowed_in": "Raman", "gruneisen_parameter": 0.65, "slope_cm-1_per_GPa": 1.8, "kinetic_energy_and_motion": "F 100%"}, {"frequency_cm-1": 256, "symmetry": "B1u", "allowed_in": "infrared", "gruneisen_parameter": 0.88, "slope_cm-1_per_GPa": 2.6, "kinetic_energy_and_motion": "Ga 36%, F 34%, Ni 23%"}, {"frequency_cm-1": 265, "symmetry": "B2u", "allowed_in": "infrared", "gruneisen_parameter": 1.31, "slope_cm-1_per_GPa": 4.0, "kinetic_energy_and_motion": "F 54%, Ga 27%"}, {"frequency_cm-1": 282, "symmetry": "B2u", "allowed_in": "infrared", "gruneisen_parameter": 0.13, "slope_cm-1_per_GPa": 0.4, "kinetic_energy_and_motion": "F 79%, Ga 18%"}, {"frequency_cm-1": 292, "symmetry": "B1u", "allowed_in": "infrared", "gruneisen_parameter": 1.19, "slope_cm-1_per_GPa": 4.0, "kinetic_energy_and_motion": "F 92%"}, {"frequency_cm-1": 300, "symmetry": "Ag", "allowed_in": "Raman", "gruneisen_parameter": 1.16, "slope_cm-1_per_GPa": 4.0, "kinetic_energy_and_motion": "F 100%"}, {"frequency_cm-1": 301, "symmetry": "B2g", "allowed_in": "Raman", "gruneisen_parameter": 0.73, "slope_cm-1_per_GPa": 2.5, "kinetic_energy_and_motion": "F 100%"}, {"frequency_cm-1": 309, "symmetry": "Ag", "allowed_in": "Raman", "gruneisen_parameter": 0.84, "slope_cm-1_per_GPa": 3.0, "kinetic_energy_and_motion": "F 100%"}, {"frequency_cm-1": 318, "symmetry": "B3g", "allowed_in": "Raman", "gruneisen_parameter": 0.94, "slope_cm-1_per_GPa": 3.5, "kinetic_energy_and_motion": "F 100%"}, {"frequency_cm-1": 321, "symmetry": "B2u", "allowed_in": "infrared", "gruneisen_parameter": 1.61, "slope_cm-1_per_GPa": 6.0, "kinetic_energy_and_motion": "Ni 44%, Ga 29%, F 27%; stretches Ni–F"}, {"frequency_cm-1": 323, "symmetry": "B1u", "allowed_in": "infrared", "gruneisen_parameter": 0.85, "slope_cm-1_per_GPa": 3.2, "kinetic_energy_and_motion": "Ni 41%, Ga 31%, F 27%"}, {"frequency_cm-1": 357, "symmetry": "B1u", "allowed_in": "infrared", "gruneisen_parameter": 1.11, "slope_cm-1_per_GPa": 4.6, "kinetic_energy_and_motion": "Ni 61%, F 33%; stretches Ni–F"}, {"frequency_cm-1": 360, "symmetry": "Au", "allowed_in": "neither Raman nor infrared", "gruneisen_parameter": 1.03, "slope_cm-1_per_GPa": 4.3, "kinetic_energy_and_motion": "Ga 40%, F 35%, Ni 25%"}, {"frequency_cm-1": 360, "symmetry": "B3u", "allowed_in": "infrared", "gruneisen_parameter": 1.19, "slope_cm-1_per_GPa": 5.0, "kinetic_energy_and_motion": "Ga 36%, F 34%, Ni 29%"}, {"frequency_cm-1": 380, "symmetry": "B3g", "allowed_in": "Raman", "gruneisen_parameter": 1.76, "slope_cm-1_per_GPa": 7.8, "kinetic_energy_and_motion": "F 100%; stretches Ga–F"}, {"frequency_cm-1": 394, "symmetry": "B2g", "allowed_in": "Raman", "gruneisen_parameter": 1.52, "slope_cm-1_per_GPa": 6.9, "kinetic_energy_and_motion": "F 100%; stretches Ni–F"}, {"frequency_cm-1": 410, "symmetry": "Ag", "allowed_in": "Raman", "gruneisen_parameter": 1.31, "slope_cm-1_per_GPa": 6.2, "kinetic_energy_and_motion": "F 100%; stretches Ga–F"}, {"frequency_cm-1": 423, "symmetry": "B1g", "allowed_in": "Raman", "gruneisen_parameter": 1.95, "slope_cm-1_per_GPa": 9.6, "kinetic_energy_and_motion": "F 100%; stretches Ga–F and Ni–F"}, {"frequency_cm-1": 449, "symmetry": "B2u", "allowed_in": "infrared", "gruneisen_parameter": 1.39, "slope_cm-1_per_GPa": 7.2, "kinetic_energy_and_motion": "F 79%, Ga 21%; stretches Ga–F"}, {"frequency_cm-1": 454, "symmetry": "B1u", "allowed_in": "infrared", "gruneisen_parameter": 1.36, "slope_cm-1_per_GPa": 7.1, "kinetic_energy_and_motion": "F 80%, Ga 19%; stretches Ga–F"}, {"frequency_cm-1": 467, "symmetry": "B3u", "allowed_in": "infrared", "gruneisen_parameter": 1.07, "slope_cm-1_per_GPa": 5.8, "kinetic_energy_and_motion": "F 80%, Ni 19%; stretches Ni–F"}, {"frequency_cm-1": 516, "symmetry": "B2u", "allowed_in": "infrared", "gruneisen_parameter": 1.61, "slope_cm-1_per_GPa": 9.6, "kinetic_energy_and_motion": "F 83%; stretches Ga–F"}, {"frequency_cm-1": 520, "symmetry": "B1u", "allowed_in": "infrared", "gruneisen_parameter": 1.61, "slope_cm-1_per_GPa": 9.7, "kinetic_energy_and_motion": "F 83%; stretches Ga–F"}, {"frequency_cm-1": 537, "symmetry": "B2g", "allowed_in": "Raman", "gruneisen_parameter": 1.14, "slope_cm-1_per_GPa": 7.1, "kinetic_energy_and_motion": "F 100%; stretches Ni–F"}, {"frequency_cm-1": 542, "symmetry": "Au", "allowed_in": "neither Raman nor infrared", "gruneisen_parameter": 1.63, "slope_cm-1_per_GPa": 10.2, "kinetic_energy_and_motion": "F 85%; stretches Ga–F and Ni–F"}, {"frequency_cm-1": 551, "symmetry": "B3u", "allowed_in": "infrared", "gruneisen_parameter": 1.63, "slope_cm-1_per_GPa": 10.4, "kinetic_energy_and_motion": "F 86%; stretches Ga–F and Ni–F"}, {"frequency_cm-1": 567, "symmetry": "B3g", "allowed_in": "Raman", "gruneisen_parameter": 1.17, "slope_cm-1_per_GPa": 7.7, "kinetic_energy_and_motion": "F 100%; stretches Ga–F and Ni–F"}, {"frequency_cm-1": 589, "symmetry": "Ag", "allowed_in": "Raman", "gruneisen_parameter": 1.18, "slope_cm-1_per_GPa": 8.0, "kinetic_energy_and_motion": "F 100%; stretches Ga–F and Ni–F"}], "bulk_modulus_GPa": 86, "percent_change_of_axes_for_1_percent_of_volume": {"a": 0.27, "b": 0.28, "c": 0.46}}, "ground_state": {"method": "r²SCAN+U", "program": "dft", "energy_above_hull_meV_per_atom": 2, "magnetic_order": "antiferromagnetic"}, "notes_on_the_results": {"notes": ["The line at 16 cm⁻¹ would turn imaginary within the range of volume, so its slope holds only close to the relaxed crystal.", "The lowest frequency is too near zero to tell whether the crystal would distort, since for such a vibration a real one under 50 cm⁻¹ can't be told from an imaginary one.", "Its harmonic spectrum, by frozen waves, has a mode of 23i cm⁻¹ at q = (1/2, 0, 1/2), so the crystal may distort at 0 K, and all of this is for the undistorted structure."]}, "run_times": {"this_property": ["r²SCAN+U relaxation in a fixed cell, 6 runs (22 atoms, 5×5×5 k-mesh, spin-polarised): from 34 s (3 steps) to 67 s (4 steps) on 16 vCPUs (AMD EPYC), summing to 4.8 min.", "r²SCAN+U finite-difference Γ-point phonons with their ground state, 3 runs (22 atoms, 72 k-points, spin-polarised): 11 to 14 min each on 16 vCPUs (AMD EPYC), summing to 38 min.", "Together these used 11 vCPU-hours."]}}